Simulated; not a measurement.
{"fragment": "Ta(HBr)(NH)", "formula": "TaH2NBr", "face": "ε-TaN(10-11)", "about": "Part of a network of reactions for the thermal atomic layer deposition of TaN on itself. The slab was cut from the crystal at rev-vdW-DF2's lattice (a = 5.210, c = 2.913 Å), and is 9.2 Å thick, with its lowest 58% of atoms held and N outermost. In rev-vdW-DF2 it had the lowest surface energy of 12 endings with the film's own formula, of 4 low-index faces that aren't polar, each in its smallest cell. In rev-vdW-DF2's tests of this slab with Cl, CO and an adatom, a finer k-mesh than the energies' moved an energy of adsorption by up to 0.02 eV (0.7%), a wider cell (where the site was the same) by 0.006 eV (0.3%), and more held layers by 0.03 eV (1.1%), where the percentages are of those energies' mean size. Vibrations are taken on a rigid slab, so by the reduced mass the stretch of a bond to one of its N, other than H's, can be a quarter or more too low. The film is taken to be this form of the crystal, though it may grow in another, or be amorphous.", "method": "Plane-wave PAW DFT. rev-vdW-DF2 made the structures and vibrations, from starts that learned potentials proposed, and r²SCAN+rVV10, optB88-vdW and RPBE are single points on those structures. optB88-vdW is close kin to rev-vdW-DF2, so their agreement shows little, and RPBE has no dispersion, so it binds large fragments too weakly. A star marks what is adsorbed. Each fragment is alone in its cell on a clean face, where a film that grows is crowded and rough. Energies are electronic, with no zero-point energy unless they say so. The slab is Ta48N48, with its lowest 56 atoms held, in a cell of 1.12 nm² by 27.5 Å, with a dipole correction. Its k-mesh is 2×2 shifted for structures and 3×3 shifted for energies, which are extrapolated from a Gaussian smearing of 0.2 eV. Each energy had a search for lower electronic states. rev-vdW-DF2's also tested for a magnet, and the other methods have spin only where it found one. Free molecules and solids were relaxed in rev-vdW-DF2 too, in cells and meshes of their own, and each method has one cutoff for them and the slab. Atoms count as bonded within 1.22 times the sum of their covalent radii plus 0.1 Å, and hollows of different stacking aren't told apart. Wavenumbers are with the slab held still, so by the reduced mass the stretch of a bond to one of its atoms is too low, by up to about half where that atom is much the lighter.", "search": "The learned potential PET-MAD relaxed 112 starts, which were made by docking it at random sites. It then tried 64 changes to the lowest. Another learned potential relaxed 144 more starts. DFT relaxed 5 of the proposed structures.", "known_errors": ["Against 9 binding energies of H, O and small molecules on Ru, Rh and Ir, derived from measurements, the mean absolute error was 0.33 eV (29% of the mean size) in rev-vdW-DF2, 0.49 (43%) in r²SCAN+rVV10, 0.33 (29%) in optB88-vdW and 0.29 (25%) in RPBE. In rev-vdW-DF2, all of them were too strong. RPBE's error is mostly that of NH₃ and two alkanes, which it binds too weakly or not at all. In rev-vdW-DF2, 7 differences between them of over 0.2 eV (0.61 on average) were 25% off, and 100% had the right sign. So rev-vdW-DF2 missed our pass mark (0.2 eV and 25%, with differences under 50% off and 85% right in sign). Trends between faces are barely tested. No measured case had a halogen, a precursor or a large ligand, or was on Mo or a compound.", "In all 26 whole reactions that were checked against tabulated enthalpies (of metal halides, carbonyls and RuO₄), all four methods put the way from the gaseous precursor to the film too far uphill, by a mean 1.6 to 1.9 eV a molecule (47% to 57% of the mean size). Their spread doesn't show this error, and how it's shared among the steps is unknown.", "A random 75 early fragments were searched again, about three times as hard and from another seed. In rev-vdW-DF2 that found a state over 0.1 eV lower (3% of a mean formation energy) in 6 of them, by at most 0.8 eV. The larger ones among them had had about 50 to 65 starts on PET-MAD, where later ones have 112."], "first_starts_that_became_something_else_on_PET-MAD": {"Ta(NH)Br* + H*": 69, "TaH(NH)Br*": 12, "Ta(NH2)Br*": 11, "Ta(NH)* + Br* + H*": 2, "others": 2}, "formation_energy_eV": {"reaction": "Ta(solid) + HBr(g) + NH3(g) → Ta(HBr)(NH)* + H2(g)", "rev-vdW-DF2": -1.18, "r²SCAN+rVV10": -1.24, "optB88-vdW": -1.37, "RPBE": -0.37, "range": "1.00 eV, 96% of their mean size (0.19 eV without RPBE)", "signs": "agree"}, "in_rev-vdW-DF2": {"bonded": "Ta to 1 N and 4 Ta; N to 2 Ta", "bonds_to_the_slab_Å": {"Ta1–N(s)": [2.04], "Ta1–Ta(s)": [2.75, 2.8, 3.21, 3.31], "N4–Ta(s)": [2.15, 2.35]}, "own_bonds_Å": {"Ta1–Br2": 2.66, "Br2–H3": 1.53, "Ta1–N4": 2.02, "N4–H5": 1.03}, "bader_charge_e": -0.23, "bader_charges_e": {"Ta1": 1.05, "Br2": -0.22, "H3": 0.03, "N4": -1.48, "H5": 0.38}, "work_function_eV": {"clean": 4.28, "with_it": 3.49}, "d_band_centre_of_the_bonded_atoms_when_clean_eV": 0.9, "largest_move_of_a_slab_atom_Å": 0.22, "wavenumbers_cm-1": "24 39 89 109 143 175 253 327 460 500 536 662 750 1677 3329", "poses_and_their_eV_above_it_on_the_structures_mesh": [["Ta to 1 N and 4 Ta; N to 2 Ta", 0.0], ["Ta to 1 N and 4 Ta; N to 2 Ta", 0.07], ["Ta to 2 N and 4 Ta; N to 2 Ta", 0.25], ["Ta to 2 N and 4 Ta; N to 1 Ta", 0.31]], "structure_Å": "Ta1 0.00 0.00 1.23; Br2 -0.26 -1.93 3.04; H3 0.38 -1.57 4.39; N4 -1.32 1.50 0.93; H5 -2.04 1.82 1.60; Ta(s) 0.97 0.37 -1.32; Ta(s) -2.50 0.35 -0.75; Ta(s) -0.44 -2.15 -0.52; Ta(s) -0.36 2.82 -0.47; N(s) 1.33 -1.13 0.17"}, "run_times": ["a search for a fragment's poses with the learned potential PET-MAD (101 atoms): 1,113 s on 16 vCPUs (Intel Xeon).", "relaxations with a learned potential, and not DFT (101 atoms): 24 s on one shared H100.", "rev-vdW-DF2 relaxation of a slab, 6 runs (96 to 101 atoms): 72 to 770 s each on 16 vCPUs (AMD EPYC, Intel Xeon).", "rev-vdW-DF2 single point on a slab, with a search for lower electronic states, 3 runs (96 to 101 atoms): 88 to 764 s each on 16 vCPUs (AMD EPYC, Intel Xeon).", "r²SCAN+rVV10 single point on a slab, with a search for lower electronic states, 2 runs (96 to 101 atoms): 280 to 302 s each on 16 vCPUs (AMD EPYC).", "optB88-vdW single point on a slab, with a search for lower electronic states, 2 runs (96 to 101 atoms): 127 to 227 s each on 16 vCPUs (Intel Xeon).", "RPBE single point on a slab, with a search for lower electronic states, 2 runs (96 to 101 atoms): 103 to 110 s each on 16 vCPUs (Intel Xeon).", "rev-vdW-DF2 force constants of an adsorbate by finite differences in the DFT code (101 atoms): 2,049 s on 16 vCPUs (Intel Xeon)."]}